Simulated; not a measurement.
{"formula": "FeNiB2", "space_group": "Amm2", "property": "magnetic moments under pressure", "method": {"name": "r²SCAN, from cells of slightly less and more volume with the shape and atoms relaxed, at 0 K", "program": "dft", "known_error": "In our tests of r²SCAN on three strongly magnetic metals, the net moment's fall with pressure was within 12% of the measured one in two of them, but three times too small in YFe₂, and in 29 crystals whose d ln m/d ln V was 1 or more, another meta-GGA found no magnetic order in half, and typically differed by a factor of two in the rest."}, "notes": ["The remaining notes are on the crystal's structure and ground state.", "r²SCAN can give a metal moments that are too large, or that the real one lacks, and can choose the wrong order."], "caution": "The crystal's structure or ground state is in some doubt; see the notes after the results.", "structure": {"cell": {"a": 2.964, "b": 2.92, "c": 7.361}, "sites": [["Fe", "2a", 0, 0, 0], ["Ni", "2b", 0.5, 0, 0.2866], ["B", "2a", 0, 0, 0.7138], ["B", "2b", 0.5, 0, 0.5736]], "relaxed_in": "r²SCAN", "starting_structure": "a calculated one from the Open Quantum Materials Database"}, "values": {"log_moment_slope_with_log_volume": 1.76, "hydrostatic_bulk_modulus_GPa": 260}, "ground_state": {"method": "r²SCAN", "program": "dft", "energy_above_hull_meV_per_atom": 0, "magnetic_order": "antiferromagnetic"}, "notes_on_the_results": {"notes": ["With 2% less and more volume (steps of 0.02 in ln V), and the shape and atoms relaxed, in the same magnetic order, the pressure changes by +5.44 and −4.95 GPa, which is a bulk modulus of 260 GPa. Each 1% of volume changes a by 0.27%, b by 0.43% and c by 0.30%.", "The integral of the spin density's size, which is 0.55 μB per atom, changes by −3.49% when squeezed and by +3.57% when stretched, so d ln m/d ln V is 1.76.", "The remaining notes are on the crystal's structure and ground state.", "In its magnetic order, a distortion shifts atoms by up to 0.01 Å, which is averaged out in the structure that is given."]}, "run_times": {"this_property": ["r²SCAN relaxation in a fixed cell, 7 runs (16 atoms, 720 k-points, spin-polarised): from 46 s to 71 s (both of those: 3 steps) on 16 vCPUs (AMD EPYC), summing to 7.1 min."]}}